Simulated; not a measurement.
{"formula": "C21H12OS2", "space_group": "P2/c", "property": "relaxed structure and formation energy", "method": {"name": "r²SCAN+rVV10", "program": "dft", "known_error": "On molecular and organic crystals with hydrogen in our tests, none with a Hubbard U, it put 14 formation energies 0.1 eV per atom below their measured enthalpies, and made volumes 5% too small, on average. Its competing phases and elements may have used any of our builds. Put on one zero, their energies agreed within 0.13 meV per atom in nine of ten, but about one magnetic run in fifty ended in another state."}, "notes": ["A learned potential took the relaxation's first steps, and DFT finished it. No distortion of lower symmetry was looked for, except any that an order of spins or orbitals brings, so the crystal may be unstable against one.", "The hull is built from a list of measured and predicted phases of these elements, in the same method. Most of those were relaxed by a learned potential and then loosely by DFT, which in a few left the potential's cell as it was.", "The formation energy leaves out zero-point energy, which matters with so much hydrogen.", "The cohesive energy is relative to free atoms, and not to free molecules.", "An organic compound can lie far above the hull and still keep, since its bonds change only over high barriers.", "The groups are judged by their atoms' distances, and leave out bonds to metals.", "A label such as C1 counts that element's sites, in the structure's order.", "The formation energy is relative to graphite, H₂ molecules, O₂ molecules and orthorhombic S₈.", "Our list of phases has no other structure of this formula, so none was compared."], "caution": "Some of these results are doubtful; see the notes after them.", "values": {"formation_energy_eV_per_atom": 0.036, "energy_above_hull_meV_per_atom": 214, "cohesive_energy_eV_per_atom": 5.49, "band_gap_eV": 0.86, "gap_is_direct": false, "least_direct_gap_eV": 0.93, "density_g_per_cm3": 1.56, "volume_Å3_per_atom": 10.17, "magnetic_order": "none", "covalent_groups_of_non_metals_per_formula_unit": {"C21H12OS2": 1}, "dimensions_of_bonding": 0, "is_polar": false, "nearest_neighbours_Å": {"C–H": 1.08, "C–O": 1.22, "C–C": 1.38, "C–S": 1.7}, "neighbours": {"C1": "1 O at 1.22 Å and 2 C at 1.48 Å", "C2 and C5": "2 C at 1.38 to 1.45 Å (109 to 129° apart) and 1 S at 1.70 to 1.74 Å", "C3 and C6": "3 C at 1.39 to 1.48 Å", "C4, C7, C8, C9, C10 and C11": "1 H at 1.08 to 1.09 Å and 2 C at 1.38 to 1.41 Å (C–C–C 112 to 121°)", "H1, H2, H3, H4, H5 and H6": "1 C at 1.08 to 1.09 Å", "O": "1 C at 1.22 Å", "S": "2 C at 1.70 and 1.74 Å (92° apart)"}, "lowest_mixture_of_other_formulas": [{"formula": "C", "share_of_atoms": 0.514}, {"formula": "CH4", "space_group": "I-43m", "share_of_atoms": 0.347, "formation_energy_eV_per_atom": -0.258, "structure_is_from": "the Materials Project"}, {"formula": "H2O", "space_group": "R-3", "share_of_atoms": 0.083, "formation_energy_eV_per_atom": -1.067, "structure_is_from": "the Materials Project"}, {"formula": "S", "share_of_atoms": 0.056}], "energy_above_that_mixture_meV_per_atom": 214}, "measured": ["Measured at an unlisted temperature: a = 16.974 Å, b = 6.496 Å, c = 7.115 Å and β = 91.01° (Reddy et al., The Journal of Physical Chemistry Letters, 2011; COD 8000075). The relaxed volume is 6.6% smaller. In the measured cell, the relaxed fractional coordinates put every atom but H within 0.11 Å of its measured place, and every H within 0.26 Å. A measured place of H is often rough, above all where it was found with X-rays, which hardly see H and put it too near the atom that it is bonded to.", "Measured: volume 10.89 Å³/atom (293 K, diffraction)."], "structure": {"cell": {"a": 16.841, "b": 6.348, "c": 6.853, "beta": 91.31}, "sites": [["C", "2e", 0, 0.1642, 0.25], ["C", "4g", 0.0419, 0.1861, 0.727], ["C", "4g", 0.068, 0.0216, 0.2136], ["C", "4g", 0.1486, 0.0421, 0.172], ["C", "4g", 0.1845, 0.1523, 0.6502], ["C", "4g", 0.2661, 0.1998, 0.6012], ["C", "4g", 0.2865, 0.3917, 0.5134], ["C", "4g", 0.3267, 0.0531, 0.6404], ["C", "4g", 0.3646, 0.436, 0.4673], ["C", "4g", 0.4045, 0.0978, 0.5935], ["C", "4g", 0.4241, 0.2889, 0.507], ["H", "4g", 0.1791, 0.1905, 0.1538], ["H", "4g", 0.2405, 0.506, 0.4775], ["H", "4g", 0.3129, 0.0951, 0.2106], ["H", "4g", 0.3785, 0.4151, 0.8983], ["H", "4g", 0.4504, -0.0175, 0.6261], ["H", "4g", 0.4851, 0.323, 0.4709], ["O", "2e", 0, 0.3561, 0.25], ["S", "4g", 0.1173, 0.3568, 0.6861]], "relaxed_in": "r²SCAN+rVV10", "before_relaxation": {"source": "a measured one from the Crystallography Open Database", "space_group": "P2/c", "cell": {"a": 16.974, "b": 6.496, "c": 7.115, "beta": 91.01}, "sites": [["C", "2e", 0, 0.1539, 0.25], ["C", "4g", 0.0421, 0.1871, 0.7253], ["C", "4g", 0.0671, 0.0132, 0.2106], ["C", "4g", 0.1473, 0.0324, 0.1652], ["C", "4g", 0.1823, 0.1561, 0.645], ["C", "4g", 0.2644, 0.2034, 0.5963], ["C", "4g", 0.2844, 0.3862, 0.5069], ["C", "4g", 0.3242, 0.0629, 0.6394], ["C", "4g", 0.3619, 0.4278, 0.4618], ["C", "4g", 0.4013, 0.1063, 0.5931], ["C", "4g", 0.4201, 0.2876, 0.5045], ["H", "4g", 0.1732, 0.1575, 0.1507], ["H", "4g", 0.2453, 0.4816, 0.4771], ["H", "4g", 0.3123, 0.0601, 0.1993], ["H", "4g", 0.3745, 0.4493, 0.9025], ["H", "4g", 0.4408, 0.0117, 0.6222], ["H", "4g", 0.4721, 0.3152, 0.4737], ["O", "2e", 0, 0.3403, 0.25], ["S", "4g", 0.1161, 0.3562, 0.6837]]}}, "notes_on_the_results": {"notes": ["Its volume ends 7% smaller than in the measured structure from which it began. The calculation leaves out thermal and zero-point expansion.", "The strongest bonds, judged by their lengths, form separate C₂₁H₁₂OS₂ groups, and the shortest contact between those is H–H at 2.33 Å. Between atoms other than H it is O–S at 2.73 Å.", "No moments survive from a start with parallel spins.", "The band gap is indirect, from the zone-boundary point k = (0.5, 0, 0) to the zone-boundary point k = (0.5, 0.5, 0). The least direct gap lies at the zone-boundary point k = (0.5, 0.5, 0). Here k is in the reciprocal axes of the conventional cell.", "In our tests on crystals of molecules, so narrow a gap in r²SCAN+rVV10 was typically 25 to 40% narrower than HSE06's, which may itself be too narrow."]}, "run_times": {"relaxation_and_ground_state": ["The learned potential PET-MAD, first guess at the structure, which DFT may not use (72 atoms): 26 s on 4 vCPUs (Intel Xeon).", "r²SCAN+rVV10 single point (72 atoms, 12 k-points, spin-polarised): 14 s on 16 vCPUs (AMD EPYC).", "r²SCAN+rVV10 relaxation, 3 runs (72 atoms): from 21 s (12 k-points, 13 steps) to 38 s (60 k-points, 2 steps) on 16 vCPUs, summing to 81 s.", "r²SCAN+rVV10 single point with band energies, 3 runs (72 atoms, 32 k-points): from 12 s (bands at 17 k-points) to 30 s (bands at 89 k-points) on 16 vCPUs (AMD EPYC), summing to 64 s.", "Together these used 44 vCPU-minutes."]}}